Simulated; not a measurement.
{"formula": "Mg2(BO3)F", "space_group": "Pnma", "property": "point defect", "of": {"defect": "Li on Mg's site", "site": ["Mg", "4c", 0.1345, 0.25, 0.57]}, "method": {"name": "HSE06 supercell at one k-point, with the atoms held where r²SCAN left them after a search in PBEsol, and corrected for its size", "program": "VASP 6.6.1, with our DFT code for the band gap and the permittivities, and pydefect 0.10.1 for the correction", "known_error": "Only two deep acceptors' levels were checked, which were 0.06 and 0.13 eV deeper than measured; it binds localised holes less deeply than our study in r²SCAN, by up to 2 eV in the widest gaps."}, "notes": ["Charges from +1 to −1 were calculated, in a supercell of 112 atoms whose images lie 11.2 Å apart. There, at one mean-value k-point, away from Γ, VASP relaxed nine defect structures with PBEsol, and then, with r²SCAN, the best at each charge that the defect held. A relaxation stops, often at its first step in the second functional, once it is predicted to gain under 4 meV more in the first or 8 meV in the second, and that gain is counted. One that runs out of steps may have up to 50 meV left. The size correction (after Kumagai and Oba) uses a static permittivity of 5.9 to 9.1 by axis. Of two sites it is on the one that is lowest at a charge of −1, by 0.66 eV in PBEsol. Its other charges were started only there, and on another site its levels may differ.", "Only the nearest neighbours are listed, so longer bonds may be left out.", "The remaining notes are on the crystal's structure and ground state.", "The gap in r²SCAN is typically 20 to 30% too narrow, by our tests."], "caution": "Some of these results are doubtful; see the notes after them.", "structure": {"cell": {"a": 9.328, "b": 3.091, "c": 9.41}, "sites": [["Mg", "4c", 0.1017, 0.25, 0.1813], ["Mg", "4c", 0.1345, 0.25, 0.57], ["B", "4c", 0.173, 0.25, 0.87], ["O", "4c", 0.0285, 0.25, 0.8571], ["O", "4c", 0.2387, 0.25, 0.0025], ["O", "4c", 0.2569, 0.25, 0.7483], ["F", "4c", 0.0081, 0.25, 0.39]], "relaxed_in": "r²SCAN", "starting_structure": "a measured one from the Crystallography Open Database"}, "values": {"host_band_gap_eV": 6.54, "stable_charges": [0, -1], "further_charges_may_be_stable": true, "transition_levels": [{"charges": "0/-1", "above_valence_band_eV": 0.9, "below_conduction_band_eV": 5.64}]}, "ground_state": {"method": "r²SCAN", "program": "our DFT code", "energy_above_hull_meV_per_atom": 4, "magnetic_order": "none"}, "notes_on_the_results": {"notes": ["VASP then ran HSE06 on two of the defect's structures and on the perfect cell, with the atoms held. Those are the states that were stable in r²SCAN or might become so, and the hybrid hasn't tested any other charge. The valence-band top is the perfect cell's highest level, moved by r²SCAN's step from its k-point to the true top, and the gap of 6.5 eV is HSE06's by our DFT code.", "As the Fermi level rises through the gap, the defect's charge goes from 0 to −1. (0/−1) lies 0.90 eV above the valence-band top and 5.64 eV below the conduction-band bottom. No positive state was found to be stable in the gap (but no starting structure put a second hole into the first one's distortion).", "Counting from the valence-band top, the study from r²SCAN's energies, in the same gap, has (0/−1) at 2.04 eV. That study's energy at a charge of 0 isn't plain r²SCAN's, whose self-interaction tends to spread a carrier. The trapped hole's energy is taken from its orbital, as calculated in the same structure without that carrier.", "At a charge of −1, it has 3 O at 2.03 to 2.08 Å and 3 F at 2.15 to 2.21 Å, where Mg had 3 O at 2.04 Å and 3 F at 2.07 Å. At a charge of 0, with one unpaired electron and 64% of the atoms' spin on one O, it has 3 F at 2.01 to 2.25 Å and 3 O at 2.02 to 2.17 Å, where Mg had 3 O at 2.04 Å and 3 F at 2.07 Å.", "With self-interaction taken out, the study in r²SCAN traps a hole 2.04 eV from the valence-band top, at a charge of 0. Methods can differ by half an eV or more on such a carrier, even on one structure.", "HSE06 often makes so wide a gap too narrow, by a few tenths of an eV or, in the widest, by over 2 eV, so levels may lie further from one edge or both than is given, and one just inside the true gap may be missed."]}, "run_times": {"this_property": ["Our DFT code, r²SCAN single point (28 atoms, 32 k-points): 9 s on 4 vCPUs (AMD EPYC).", "Our DFT code, HSE06 single point with band energies (28 atoms, 24 k-points, bands at 2 k-points): 66 s on 16 vCPUs (AMD EPYC).", "Our DFT code, r²SCAN single point with band energies (28 atoms, 108 k-points, bands at 4 k-points): 21 s on 4 vCPUs (AMD EPYC).", "Our DFT code, r²SCAN DFPT Γ-point phonons, permittivity and Born charges with their ground state (28 atoms, 32 k-points, further k-points of its own for the field's response): 67 s on 16 vCPUs (AMD EPYC).", "pydefect, finite-size charge corrections, 18 runs: 2 to 3 s each on 4 vCPUs (AMD EPYC), summing to 47 s.", "Its runs, timed or not, include those on the perfect crystal, and the semilocal search for the defect's structures."]}}